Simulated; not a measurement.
{"series": "recombinative desorption, as the site changes (reaction: Cl* + H* → HCl(g); crystal: Ge; face: (001)-2×1; cover of the other sites: none; strain: strained by −1.5% in its plane)", "what_changes": "the site", "about": "These values are gathered from the members' own records, and the series may have further members that aren't given here. A pair of members is compared in the methods that have both. The methods disagree on it if two put it in opposite orders, each by more than any stated margin, and it's otherwise too close to tell if one is within that margin. Signs are counted likewise. A percentage is null where the mean size is within the margin. Agreement between methods doesn't show that they're right.", "quantities": [{"quantity": "the barrier from the lowest earlier minimum on the surface to the saddle, in eV", "methods_and_checks": ["Plane-wave PAW DFT on slabs in the DFT code, with no zero-point terms. A learned potential proposed the structures, r²SCAN+rVV10 converged them, and any other method is a single point on those. This sort of step missed our check against measurements. Against 6 measured barriers to the desorption of H₂ from Si, Ge and diamond, and of HCl and HBr from Ge, with zero-point terms added and the lowest of our mechanisms for each, r²SCAN+rVV10 was off by 0.33 eV on average (15% of their mean size), and too high in 4. On the same structures the error was 0.34 eV (15%) in HSE06-D3(BJ), 0.43 eV (19%) in rev-vdW-DF2, 0.49 eV (21%) in RPBE. Of 8 differences over 0.3 eV between those cases, r²SCAN+rVV10 had the right sign in 8, and was off by 0.63 eV (39%) on average. Most of the references rest on desorption peaks with an assumed prefactor, and are uncertain by about 15%. The largest misses, on diamond, are each for one mechanism. RPBE has no dispersion term, so can put a state that dispersion binds, as it does a large adsorbed molecule, far too high. The methods' agreement is therefore also counted without it."], "members": [{"member": "at neighbouring atoms of two dimers in one row (Ge–Cl and Ge–H)", "r²SCAN+rVV10": 1.34, "HSE06-D3(BJ)": 1.33, "rev-vdW-DF2": 1.11, "RPBE": 1.13}, {"member": "at the two atoms of one dimer (Ge–Cl and Ge–H)", "r²SCAN+rVV10": 1.64, "HSE06-D3(BJ)": 1.64, "rev-vdW-DF2": 1.39, "RPBE": 1.42}], "agreement": {"margin": 0.03, "all methods but RPBE": {"on_each_member's_sign": {"agree": 2, "disagree": 0}, "on_each_pair's_order": {"agree": 1, "disagree": 0}}, "all methods": {"on_each_member's_sign": {"agree": 2, "disagree": 0}, "on_each_pair's_order": {"agree": 1, "disagree": 0}}, "HSE06-D3(BJ) against r²SCAN+rVV10": {"on_each_member's_sign": {"agree": 2, "disagree": 0}, "on_each_pair's_order": {"agree": 1, "disagree": 0}, "mean_difference": -0.005, "mean_absolute_difference_as_percent_of_the_mean_size": 0.3, "mean_absolute_difference_in_changes_between_members_as_percent_of_their_mean_size": 3.3}, "rev-vdW-DF2 against r²SCAN+rVV10": {"on_each_member's_sign": {"agree": 2, "disagree": 0}, "on_each_pair's_order": {"agree": 1, "disagree": 0}, "mean_difference": -0.24, "mean_absolute_difference_as_percent_of_the_mean_size": 16.1, "mean_absolute_difference_in_changes_between_members_as_percent_of_their_mean_size": 6.7}, "RPBE against r²SCAN+rVV10": {"on_each_member's_sign": {"agree": 2, "disagree": 0}, "on_each_pair's_order": {"agree": 1, "disagree": 0}, "mean_difference": -0.215, "mean_absolute_difference_as_percent_of_the_mean_size": 14.4, "mean_absolute_difference_in_changes_between_members_as_percent_of_their_mean_size": 3.3}}}, {"quantity": "the largest rise on the whole way from the reactants to the products, any desorption included, in eV", "methods_and_checks": ["Plane-wave PAW DFT on slabs in the DFT code, with no zero-point terms. A learned potential proposed the structures, r²SCAN+rVV10 converged them, and any other method is a single point on those. This sort of step missed our check against measurements. Against 6 measured barriers to the desorption of H₂ from Si, Ge and diamond, and of HCl and HBr from Ge, with zero-point terms added and the lowest of our mechanisms for each, r²SCAN+rVV10 was off by 0.33 eV on average (15% of their mean size), and too high in 4. On the same structures the error was 0.34 eV (15%) in HSE06-D3(BJ), 0.43 eV (19%) in rev-vdW-DF2, 0.49 eV (21%) in RPBE. Of 8 differences over 0.3 eV between those cases, r²SCAN+rVV10 had the right sign in 8, and was off by 0.63 eV (39%) on average. Most of the references rest on desorption peaks with an assumed prefactor, and are uncertain by about 15%. The largest misses, on diamond, are each for one mechanism. RPBE has no dispersion term, so can put a state that dispersion binds, as it does a large adsorbed molecule, far too high. The methods' agreement is therefore also counted without it."], "members": [{"member": "at neighbouring atoms of two dimers in one row (Ge–Cl and Ge–H)", "r²SCAN+rVV10": 1.75, "HSE06-D3(BJ)": 1.69, "rev-vdW-DF2": 1.42, "RPBE": 1.13}, {"member": "at the two atoms of one dimer (Ge–Cl and Ge–H)", "r²SCAN+rVV10": 1.93, "HSE06-D3(BJ)": 1.89, "rev-vdW-DF2": 1.56, "RPBE": 1.42}], "agreement": {"margin": 0.03, "all methods but RPBE": {"on_each_member's_sign": {"agree": 2, "disagree": 0}, "on_each_pair's_order": {"agree": 1, "disagree": 0}}, "all methods": {"on_each_member's_sign": {"agree": 2, "disagree": 0}, "on_each_pair's_order": {"agree": 1, "disagree": 0}}, "HSE06-D3(BJ) against r²SCAN+rVV10": {"on_each_member's_sign": {"agree": 2, "disagree": 0}, "on_each_pair's_order": {"agree": 1, "disagree": 0}, "mean_difference": -0.05, "mean_absolute_difference_as_percent_of_the_mean_size": 2.7, "mean_absolute_difference_in_changes_between_members_as_percent_of_their_mean_size": 11.1}, "rev-vdW-DF2 against r²SCAN+rVV10": {"on_each_member's_sign": {"agree": 2, "disagree": 0}, "on_each_pair's_order": {"agree": 1, "disagree": 0}, "mean_difference": -0.35, "mean_absolute_difference_as_percent_of_the_mean_size": 19.0, "mean_absolute_difference_in_changes_between_members_as_percent_of_their_mean_size": 22.2}, "RPBE against r²SCAN+rVV10": {"on_each_member's_sign": {"agree": 2, "disagree": 0}, "on_each_pair's_order": {"agree": 1, "disagree": 0}, "mean_difference": -0.565, "mean_absolute_difference_as_percent_of_the_mean_size": 30.7, "mean_absolute_difference_in_changes_between_members_as_percent_of_their_mean_size": 61.1}}}, {"quantity": "the reaction energy, in eV", "methods_and_checks": ["Plane-wave PAW DFT on slabs in the DFT code, with no zero-point terms. A learned potential proposed the structures, r²SCAN+rVV10 converged them, and any other method is a single point on those. This sort of step missed our check against measurements. Against 6 measured barriers to the desorption of H₂ from Si, Ge and diamond, and of HCl and HBr from Ge, with zero-point terms added and the lowest of our mechanisms for each, r²SCAN+rVV10 was off by 0.33 eV on average (15% of their mean size), and too high in 4. On the same structures the error was 0.34 eV (15%) in HSE06-D3(BJ), 0.43 eV (19%) in rev-vdW-DF2, 0.49 eV (21%) in RPBE. Of 8 differences over 0.3 eV between those cases, r²SCAN+rVV10 had the right sign in 8, and was off by 0.63 eV (39%) on average. Most of the references rest on desorption peaks with an assumed prefactor, and are uncertain by about 15%. The largest misses, on diamond, are each for one mechanism. RPBE has no dispersion term, so can put a state that dispersion binds, as it does a large adsorbed molecule, far too high. The methods' agreement is therefore also counted without it."], "members": [{"member": "at neighbouring atoms of two dimers in one row (Ge–Cl and Ge–H)", "r²SCAN+rVV10": 1.75, "HSE06-D3(BJ)": 1.69, "rev-vdW-DF2": 1.42, "RPBE": 1.08}, {"member": "at the two atoms of one dimer (Ge–Cl and Ge–H)", "r²SCAN+rVV10": 1.93, "HSE06-D3(BJ)": 1.89, "rev-vdW-DF2": 1.56, "RPBE": 1.25}], "agreement": {"margin": 0.03, "all methods but RPBE": {"on_each_member's_sign": {"agree": 2, "disagree": 0}, "on_each_pair's_order": {"agree": 1, "disagree": 0}}, "all methods": {"on_each_member's_sign": {"agree": 2, "disagree": 0}, "on_each_pair's_order": {"agree": 1, "disagree": 0}}, "HSE06-D3(BJ) against r²SCAN+rVV10": {"on_each_member's_sign": {"agree": 2, "disagree": 0}, "on_each_pair's_order": {"agree": 1, "disagree": 0}, "mean_difference": -0.05, "mean_absolute_difference_as_percent_of_the_mean_size": 2.7, "mean_absolute_difference_in_changes_between_members_as_percent_of_their_mean_size": 11.1}, "rev-vdW-DF2 against r²SCAN+rVV10": {"on_each_member's_sign": {"agree": 2, "disagree": 0}, "on_each_pair's_order": {"agree": 1, "disagree": 0}, "mean_difference": -0.35, "mean_absolute_difference_as_percent_of_the_mean_size": 19.0, "mean_absolute_difference_in_changes_between_members_as_percent_of_their_mean_size": 22.2}, "RPBE against r²SCAN+rVV10": {"on_each_member's_sign": {"agree": 2, "disagree": 0}, "on_each_pair's_order": {"agree": 1, "disagree": 0}, "mean_difference": -0.675, "mean_absolute_difference_as_percent_of_the_mean_size": 36.7, "mean_absolute_difference_in_changes_between_members_as_percent_of_their_mean_size": 5.6}}}]}